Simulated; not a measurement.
{"material": "amorphous La₂Si₂O₇", "defect": "Ce in place of La", "method": "These results are calculated by density functional theory, in the hybrid HSE06 unless a key names another functional. The film is modelled by 6 periodic cells, with no surface, which were chosen from 8 for a low energy, a wide gap and few dangling bonds. First the learned potential PET-MAD-S 1.6 quenched them from the melt at about 70 K/ps, with springs to keep hot anions from pairing. r²SCAN then aged each by keeping whichever of over 100 local disturbances lowered it, and r²SCAN+rVV10 relaxed it to zero stress. Plain r²SCAN then relaxed its atoms once more. Each site is a random La atom of a cell. The film only relaxes about the defect, and isn't melted or annealed with it, so an impurity that was there during growth may be bonded otherwise. Our plane-wave PAW DFT code relaxed each charge at fixed volume and spin, first in r²SCAN (500 eV) from distorted starts and from the neighbouring charges' structures, and then in HSE06 (450 eV) from the best of those, at Γ. Spin–orbit coupling and zero-point motion are left out. Charged cells have Kumagai and Oba's correction, and vertical levels that of Gake et al., both in our own code, with the film's dielectric constants from perturbation theory in r²SCAN, at Γ in one to three of its cells.", "known_error": "In our tests, mostly on vacancies, H and main-group guests in oxides and nitrides, a site's thermodynamic level in HSE06 moved by 0.05 eV in VASP at the same structures (root mean square), by 0.2 in a cell four times as large, and by 0.2 with 60% more starts, which moved a mean of six sites by 0.1. Most hardly moved, and a few by 1 eV or more. Those starts moved HSE06's vertical levels by 0.4 eV, and formation energies in both HSE06 and r²SCAN by 0.2, apart from two sites in Si₃N₄. Where we compared them, HSE06's gaps of such cells lay from about 1.5 eV under measured ones (SiO₂ and AlN) to about 1 over (Nb₂O₅), so whether a level near an edge is in a real film's gap isn't settled.", "check_against_measurements": "In HSE06, eleven vertical levels in amorphous oxides were 0.9 eV from measured absorption, photoemission and detrapping energies (root mean square), which misses our bar of 0.6, though an absorption also has the attraction that these leave out. The error in a change was 1.2 eV, against 2.1 for predicting none. HSE06's thermodynamic levels in two silicate glasses failed against redox potentials in melts: under 80% of pairs were in order, and changes were worse than predicting none. A melt compensates each charge and these cells don't, and the errors follow the defect's charge, by about 1 eV for each unit.", "definitions": "A level is the Fermi level at which two relaxed charges are equal in energy, whatever barrier lies between them. A vertical level keeps the atoms of its first charge, and has no attraction between electron and hole. Each method's edges are its own highest filled and lowest empty levels of the same cell with nothing added. They can be tail states, and they and the film's own traps can lie on the miscoordinated atoms that a fast quench leaves. U is the level at which a charge gains an electron less that at which it loses one. It is given only at sites where every carrier is on or beside the defect, and the spin on the Ce changes in both steps with no bond between anions made or broken, so its mean needn't be the difference of the mean levels. A carrier counts as spread if under about half of it lies in a sphere of 15 atoms' volume. So small a cell can't hold a shallow, hydrogen-like state. A state with no unpaired electron is spin-restricted. Each method has its own state of each charge, which is the lowest that it found, except that one with a spread carrier has to be 0.7 eV lower to count, and one with a carrier trapped elsewhere 0.5 eV. Charges that weren't tried can be lower, as the film itself can trap further carriers. A bond is any contact within 0.45 Å of the covalent radii's sum that no third atom bridges at over 80°. Formation energies have the Fermi level at the method's own valence edge, and exchange atoms with fcc Ce and double hcp La. They leave out what the glass itself gained, where undoing the defect shows a gain. If the Ce held all the change, its formal valence would be the charge plus 3. An atom's spin or share is that in its Voronoi cell.", "charges_tried": ["+1", "0", "−1"], "site": "1 of 6", "place_angstrom": [9.63, 1.43, 6.59], "bonds_of_the_La_that_was_there_in_r2scan": "O at 2.37, O at 2.42, O at 2.49, O at 2.50, O at 2.64, O at 2.69, O at 2.82, O at 2.91, O at 3.06 Å", "the_host_cells_atoms_by_number_of_bonds_in_r2scan": {"La": {"6": 1, "7": 9, "8": 8, "9": 2}, "O": {"2": 4, "3": 41, "4": 25}, "Si": {"4": 20}}, "structure_before_relaxing_made_from_the_r2scan_host": {"lattice_angstrom": [[11.653, -0.298, -0.091], [-0.302, 11.568, 0.179], [-0.093, 0.178, 11.72]], "positions_angstrom": {"La1": [3.05, 7.36, 1.51], "La2": [6.47, 0.7, 4.07], "La3": [3.47, 11.09, 6.94], "La4": [6.36, 5.7, 11.92], "La5": [8.95, 8.42, 9.09], "La6": [4.01, 3.7, 6.88], "La7": [3.03, 3.12, 10.58], "La8": [7.84, 4.84, 3.77], "La9": [5.71, 7.01, 6.27], "La10": [9.17, 8.69, 0.76], "La11": [8.57, 8.97, 4.64], "La12": [1.83, 1.69, 4.44], "La13": [5.5, 8.92, 10.52], "La14": [0.8, 5.25, 5.15], "La15": [1.0, 9.19, 10.08], "La16": [8.25, 2.03, 0.75], "La17": [0.55, 9.43, 4.1], "La18": [9.4, 4.16, 9.6], "La19": [11.39, 0.55, 10.9], "O20": [3.84, 5.47, 2.42], "O21": [8.76, 4.33, 6.16], "O22": [4.44, 1.96, 8.68], "O23": [2.73, 4.1, 4.5], "O24": [10.22, 10.45, 3.8], "O25": [8.05, 2.73, 8.0], "O26": [0.82, 5.03, 11.79], "O27": [10.61, 6.12, 10.33], "O28": [3.31, 9.56, 11.32], "O29": [4.71, 10.83, 9.09], "O30": [1.0, 10.98, 5.93], "O31": [3.72, 4.87, 9.14], "O32": [5.69, 11.17, 6.44], "O33": [7.97, -0.02, 8.05], "O34": [0.23, 3.85, 2.39], "O35": [10.78, 2.97, 7.98], "O36": [6.52, 0.99, 10.16], "O37": [7.56, 9.22, 2.39], "O38": [1.23, 7.6, 6.42], "O39": [7.45, 6.61, 2.19], "O40": [8.63, 6.14, 8.18], "O41": [8.06, 11.12, 5.7], "O42": [10.46, 9.49, 10.63], "O43": [6.14, 7.95, 4.11], "O44": [10.28, 7.98, 2.83], "O45": [1.17, 2.32, 9.37], "O46": [5.41, 7.98, 1.34], "O47": [3.39, 6.13, 6.46], "O48": [8.51, 0.49, 2.81], "O49": [10.4, 10.99, 7.6], "O50": [1.55, 3.96, 7.16], "O51": [1.65, 11.4, 3.25], "O52": [1.45, 2.31, 0.5], "O53": [10.66, 6.03, 1.2], "O54": [1.34, 11.13, 11.65], "O55": [3.66, 11.09, 1.59], "O56": [4.09, 11.18, 4.22], "O57": [7.81, 4.11, 11.17], "O58": [0.66, 1.55, 6.87], "O59": [7.17, 2.53, 5.49], "O60": [6.12, 1.41, 1.72], "O61": [10.69, 6.03, 6.61], "O62": [3.95, 0.71, 10.83], "O63": [10.16, -0.5, 1.01], "O64": [0.85, 6.93, 3.27], "O65": [4.82, 3.41, 0.33], "O66": [7.3, 9.07, 7.2], "O67": [8.18, 6.73, 5.61], "O68": [11.04, 1.25, 2.76], "O69": [9.22, 3.16, 2.77], "O70": [10.53, 2.89, 11.73], "O71": [5.28, 4.91, 4.62], "O72": [1.35, 10.97, 8.48], "O73": [6.67, 3.88, 2.0], "O74": [4.08, 6.75, 11.0], "O75": [11.21, 8.07, 8.29], "O76": [10.62, 8.46, 5.73], "O77": [5.19, 7.18, 8.74], "O78": [3.65, 8.7, 6.68], "O79": [7.6, 7.63, 10.94], "O80": [2.58, 7.3, 8.74], "O81": [3.49, 1.66, 5.88], "O82": [9.09, 1.1, 10.24], "O83": [4.41, 2.93, 3.01], "O84": [7.55, 10.25, 10.46], "O85": [6.26, 4.59, 7.09], "O86": [11.2, 2.86, 4.73], "O87": [2.76, 9.1, 3.09], "O88": [10.27, 5.47, 3.82], "O89": [0.98, 7.61, 11.83], "Si90": [9.04, 5.86, 6.67], "Si91": [5.41, 2.85, 1.72], "Si92": [0.38, 3.47, 0.78], "Si93": [0.31, 11.45, 7.35], "Si94": [5.01, 0.74, 9.56], "Si95": [6.53, 7.95, 2.53], "Si96": [10.01, -0.03, 2.56], "Si97": [7.11, 10.66, 6.96], "Si98": [7.39, 3.51, 6.77], "Si99": [7.89, 0.19, 9.69], "Si100": [11.33, 7.54, 6.81], "Si101": [3.9, 6.44, 9.42], "Si102": [0.68, 2.85, 7.93], "Si103": [2.75, 7.46, 7.09], "Si104": [-0.1, 6.41, 11.7], "Si105": [10.93, 6.48, 2.76], "Si106": [3.11, 10.69, 3.06], "Si107": [4.08, 4.46, 3.64], "Si108": [2.93, 11.05, 11.85], "Si109": [10.71, 2.8, 3.18], "Ce110": [9.63, 1.43, 6.59]}}, "gap_in_hse06_ev": 6.17, "gap_in_r2scan_ev": 4.92, "levels": [{"charges": "+1/0", "above_valence_edge_in_hse06_ev": 1.66, "below_conduction_edge_in_hse06_ev": 4.51, "above_valence_edge_in_r2scan_ev": 1.46}, {"charges": "0/−1", "above_valence_edge_in_hse06_ev": 5.83, "below_conduction_edge_in_hse06_ev": 0.33, "above_valence_edge_in_r2scan_ev": 4.9}], "vertical_levels": [{"from_charge": "+1", "to_charge": "0", "above_valence_edge_in_hse06_ev": 3.16, "below_conduction_edge_in_hse06_ev": 3.0}, {"from_charge": "0", "to_charge": "+1", "above_valence_edge_in_hse06_ev": 0.36, "below_conduction_edge_in_hse06_ev": 5.81}, {"from_charge": "−1", "to_charge": "0", "above_valence_edge_in_hse06_ev": 4.61, "below_conduction_edge_in_hse06_ev": 1.56}], "u_by_charge_in_hse06_ev": {"0": 4.17}, "states_in_hse06": [{"charge": "+1", "unpaired_electrons": 0, "lowest_of_the_charges_tried_at_fermi_levels": "below 1.66 eV", "formation_energy_in_r2scan_ev": -1.19, "correction_included_in_hse06_ev": 0.13, "bonds_of_the_added_Ce": "O at 2.18, O at 2.18, O at 2.19, O at 2.27, O at 2.65, O at 2.68, O at 2.69 Å", "unpaired_electrons_tried_in_either_method": [0], "starts": {"HSE06": 1, "r²SCAN": 6}, "largest_force_ev_per_angstrom": 0.046, "relaxed_positions_of_atoms_that_moved_over_0.15_angstrom": {"O25": [8.14, 2.45, 7.68], "O26": [0.9, 5.02, 11.94], "O27": [10.7, 5.94, 10.34], "O33": [8.09, -0.1, 8.12], "O35": [10.73, 2.81, 7.92], "O41": [8.2, 11.32, 5.79], "O49": [10.45, 11.13, 7.48], "O59": [7.16, 2.62, 5.22], "O66": [7.41, 9.12, 7.09], "O85": [6.28, 4.4, 7.14], "O86": [11.09, 2.76, 4.79], "Si98": [7.41, 3.42, 6.61]}}, {"charge": "0", "unpaired_electrons": 1, "carriers": "on or beside the defect", "lowest_of_the_charges_tried_at_fermi_levels": "above 1.66 eV and below 5.83 eV", "formation_energy_in_r2scan_ev": 0.27, "bonds_of_the_added_Ce": "O at 2.33, O at 2.37, O at 2.43, O at 2.48, O at 2.58, O at 2.69, O at 2.89, O at 2.96, O at 3.12 Å", "atoms_with_most_spin": [{"atom": "Ce110", "spin": 1.0}], "unpaired_electrons_tried_in_either_method": [1], "starts": {"HSE06": 2, "r²SCAN": 10}, "largest_force_ev_per_angstrom": 0.03}, {"charge": "−1", "unpaired_electrons": 2, "carriers": "on or beside the defect", "lowest_of_the_charges_tried_at_fermi_levels": "above 5.83 eV", "formation_energy_in_r2scan_ev": 5.17, "correction_included_in_hse06_ev": 0.12, "bonds_of_the_added_Ce": "O at 2.36, O at 2.40, O at 2.46, O at 2.52, O at 2.56, O at 2.56 Å", "atoms_with_most_spin": [{"atom": "Ce110", "spin": 1.32}, {"atom": "La19", "spin": 0.19, "from_the_added_atom_angstrom": 4.3, "bonds": "O at 2.38, O at 2.46, O at 2.48, O at 2.57, O at 2.62, O at 2.64, O at 2.85 Å"}], "other_minima": [{"uncorrected_energy_over_this_in_hse06_ev": -0.19, "unpaired_electrons": 2, "carriers": "some trapped elsewhere in the film"}], "unpaired_electrons_tried_in_either_method": [2], "starts": {"HSE06": 2, "r²SCAN": 11}, "failed_starts_in_either_method": {"The electrons didn't reach self-consistency.": 1}, "largest_force_ev_per_angstrom": 0.042, "relaxed_positions_of_atoms_that_moved_over_0.15_angstrom": {"O35": [10.82, 3.14, 7.9], "O49": [10.41, 10.75, 7.37], "O59": [7.0, 2.56, 5.51], "O82": [8.93, 1.06, 10.46], "O86": [11.33, 2.93, 4.66], "Ce110": [9.67, 1.27, 6.91]}}]}